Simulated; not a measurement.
{"material": "amorphous Al₀.₈Nb₀.₂O₁.₇ on 4H-SiC", "family": "amorphous insulators on GaN and silicon carbide", "design": {"channel": "4H-SiC", "host": "Al", "guest": "Nb", "share": 0.2, "nitrogen": 0}, "what": "one periodic stack of amorphous Al₀.₈Nb₀.₂O₁.₇ and 4H-SiC(0001), with two interfaces", "formula": "Al32Nb8C120H24O80Si120", "method": "Quenched from the melt with the learned potential PET-MAD, and partly relaxed in r²SCAN with the channel's inner planes held. The barriers use this stack's line-up, HSE06 edges for the channel, and dielectric-dependent PBE0 edges for the vibrating glass. The channel is two mirrored halves, whose backs are capped with hydrogen and face each other across a gap.", "check_against_measurements": {"summary": "Barriers for holes were compared with 18 photoemission values from three groups, mostly of simple oxides on GaN. A change of insulator within one group's values was 0.63 eV off, against 1.03 eV for predicting no change, but among the metal oxides alone it was hardly better than predicting no change. Barriers for electrons failed the same check (1.6 eV off, no better than no change), and oxynitrides, the interface's own dipole and the other properties are unchecked.", "properties": {"barrier for holes": {"bar": "missed, with an error in a change of 0.63 eV, where 0.5 was allowed and predicting no change gives 1.03", "least_change_taken_as_resolved": "0.65 eV"}}, "failed": {"barrier for electrons": "an error in a change of 1.63 eV, against a bar of 0.50 and 1.60 for predicting no change"}}, "known_limit": "Against 12 measured cases on GaN and SiC, ten of this method's conduction edges were within about 0.8 eV, as often high as low. MgO's was about 3 eV too low, and that of an oxide of Al and Ti 1.5 eV too high. So a change in the barrier for electrons between insulators was no better than predicting none.", "caveats": ["By our own rule, a cell is partly crystallised if its cations' strongest Bragg peak is over half a perfect crystal's. Glassy ones have 0.15 to 0.4 of it, and some lie between.", "The hybrid's gaps of these glasses can miss those of real films by about 2 eV either way. Silica's is 9.9 eV against a measured 8.9 (Afanas'ev and Stesmans, 2000), and MgO's barriers on GaN are 2.3 eV for holes and 0.1 for electrons, against a measured 1.2 and 2.8 (Supardan and colleagues, 2019)."], "against_photoemission": "This very pair wasn't compared. In the check's Al₂O₃ on 4H-SiC, the insulator's conduction edge over the channel's valence edge is 0.82 eV below one group's measured value, and the barrier for holes is 0.71 eV above one group's measured value. This design may miss by another amount.", "quench_ps": 13.8, "partly_crystallised": false, "strongest_bragg_peak_of_the_cations": 0.198, "barriers_ev": {"electrons": 0.645, "holes": 2.892}, "r2scan_gap_at_one_k_point_ev": 1.9, "largest_force_left_ev_angstrom": 0.743, "structure_from_learned_potential": {"lattice_angstrom": [[9.228, 5.328, 0.0], [-9.228, 5.328, 0.0], [0.0, 0.0, 44.766]], "sites_fractional": [["Si", 0.9974, 0.505, 0.6124], ["Si", 0.1646, 0.8372, 0.6128], ["Si", 0.9977, 0.0047, 0.6124], ["Si", 0.1671, 0.3384, 0.6109], ["Si", 0.336, 0.6747, 0.6119], ["Si", 0.3367, 0.1763, 0.6131], ["Si", 0.4982, 0.5075, 0.6118], ["Si", 0.6664, 0.8388, 0.6119], ["Si", 0.4945, 0.0039, 0.6132], ["Si", 0.6669, 0.3389, 0.6122], ["Si", 0.8321, 0.6705, 0.6115], ["Si", 0.8348, 0.1746, 0.6133], ["C", 0.1663, 0.6708, 0.5987], ["C", 0.3299, 0.0052, 0.5986], ["C", 0.1668, 0.17, 0.5985], ["C", 0.3317, 0.506, 0.5975], ["C", 0.5011, 0.8401, 0.598], ["C", 0.5016, 0.3405, 0.5981], ["C", 0.6664, 0.6718, 0.5978], ["C", 0.8326, 0.0065, 0.5985], ["C", 0.6655, 0.1697, 0.5992], ["C", 0.8322, 0.504, 0.5977], ["C", 0.9997, 0.8382, 0.5984], ["C", 0.9998, 0.3388, 0.5983], ["Si", 0.1666, 0.6672, 0.5562], ["Si", 0.3324, 0.0009, 0.5563], ["Si", 0.1668, 0.1666, 0.5561], ["Si", 0.3329, 0.5011, 0.5557], ["Si", 0.5004, 0.8347, 0.556], ["Si", 0.5004, 0.3345, 0.556], ["Si", 0.6665, 0.6672, 0.5559], ["Si", 0.833, 0.0013, 0.5562], ["Si", 0.6664, 0.1666, 0.5565], ["Si", 0.8329, 0.5005, 0.5558], ["Si", 0.0004, 0.8345, 0.5561], ["Si", 0.9998, 0.3343, 0.556], ["C", 0.1667, 0.5, 0.542], ["C", 0.3333, 0.8333, 0.542], ["C", 0.1667, 1.0, 0.542], ["C", 0.3333, 0.3333, 0.542], ["C", 0.5, 0.6667, 0.542], ["C", 0.5, 0.1667, 0.542], ["C", 0.6667, 0.5, 0.542], ["C", 0.8333, 0.8333, 0.542], ["C", 0.6667, 1.0, 0.542], ["C", 0.8333, 0.3333, 0.542], ["C", 0.0, 0.6667, 0.542], ["C", 0.0, 0.1667, 0.542], ["Si", 0.1667, 0.5, 0.4997], ["Si", 0.3333, 0.8333, 0.4997], ["Si", 0.1667, 1.0, 0.4997], ["Si", 0.3333, 0.3333, 0.4997], ["Si", 0.5, 0.6667, 0.4997], ["Si", 0.5, 0.1667, 0.4997], ["Si", 0.6667, 0.5, 0.4997], ["Si", 0.8333, 0.8333, 0.4997], ["Si", 0.6667, 1.0, 0.4997], ["Si", 0.8333, 0.3333, 0.4997], ["Si", 0.0, 0.6667, 0.4997], ["Si", 0.0, 0.1667, 0.4997], ["C", 0.1667, 0.6667, 0.4856], ["C", 0.3333, 0.0, 0.4856], ["C", 0.1667, 0.1667, 0.4856], ["C", 0.3333, 0.5, 0.4856], ["C", 0.5, 0.8333, 0.4856], ["C", 0.5, 0.3333, 0.4856], ["C", 0.6667, 0.6667, 0.4856], ["C", 0.8333, 0.0, 0.4856], ["C", 0.6667, 0.1667, 0.4856], ["C", 0.8333, 0.5, 0.4856], ["C", 0.0, 0.8333, 0.4856], ["C", 0.0, 0.3333, 0.4856], ["Si", 0.1667, 0.6667, 0.4434], ["Si", 0.3333, 0.0, 0.4434], ["Si", 0.1667, 0.1667, 0.4434], ["Si", 0.3333, 0.5, 0.4434], ["Si", 0.5, 0.8333, 0.4434], ["Si", 0.5, 0.3333, 0.4434], ["Si", 0.6667, 0.6667, 0.4434], ["Si", 0.8333, 0.0, 0.4434], ["Si", 0.6667, 0.1667, 0.4434], ["Si", 0.8333, 0.5, 0.4434], ["Si", 0.0, 0.8333, 0.4434], ["Si", 0.0, 0.3333, 0.4434], ["C", 1.0, 0.5, 0.4295], ["C", 0.1667, 0.8333, 0.4295], ["C", 0.0, 0.0, 0.4295], ["C", 0.1667, 0.3333, 0.4295], ["C", 0.3333, 0.6667, 0.4295], ["C", 0.3333, 0.1667, 0.4295], ["C", 0.5, 0.5, 0.4295], ["C", 0.6667, 0.8333, 0.4295], ["C", 0.5, 1.0, 0.4295], ["C", 0.6667, 0.3333, 0.4295], ["C", 0.8333, 0.6667, 0.4295], ["C", 0.8333, 0.1667, 0.4295], ["Si", 1.0, 0.5, 0.3872], ["Si", 0.1667, 0.8333, 0.3872], ["Si", 0.0, 0.0, 0.3872], ["Si", 0.1667, 0.3333, 0.3872], ["Si", 0.3333, 0.6667, 0.3872], ["Si", 0.3333, 0.1667, 0.3872], ["Si", 0.5, 0.5, 0.3872], ["Si", 0.6667, 0.8333, 0.3872], ["Si", 0.5, 1.0, 0.3872], ["Si", 0.6667, 0.3333, 0.3872], ["Si", 0.8333, 0.6667, 0.3872], ["Si", 0.8333, 0.1667, 0.3872], ["C", 0.1667, 0.6667, 0.3731], ["C", 0.3333, 0.0, 0.3731], ["C", 0.1667, 0.1667, 0.3731], ["C", 0.3333, 0.5, 0.3731], ["C", 0.5, 0.8333, 0.3731], ["C", 0.5, 0.3333, 0.3731], ["C", 0.6667, 0.6667, 0.3731], ["C", 0.8333, 0.0, 0.3731], ["C", 0.6667, 0.1667, 0.3731], ["C", 0.8333, 0.5, 0.3731], ["C", 0.0, 0.8333, 0.3731], ["C", 0.0, 0.3333, 0.3731], ["H", 0.1667, 0.6667, 0.3492], ["H", 0.3333, 0.0, 0.3492], ["H", 0.1667, 0.1667, 0.3492], ["H", 0.3333, 0.5, 0.3492], ["H", 0.5, 0.8333, 0.3492], ["H", 0.5, 0.3333, 0.3492], ["H", 0.6667, 0.6667, 0.3492], ["H", 0.8333, 0.0, 0.3492], ["H", 0.6667, 0.1667, 0.3492], ["H", 0.8333, 0.5, 0.3492], ["H", 0.0, 0.8333, 0.3492], ["H", 0.0, 0.3333, 0.3492], ["Si", 0.0007, 0.502, 0.9991], ["Si", 0.1669, 0.8306, 0.001], ["Si", 0.0032, 0.0008, 0.0], ["Si", 0.1648, 0.3356, 0.9996], ["Si", 0.3359, 0.6672, 0.9997], ["Si", 0.3322, 0.1693, 0.9996], ["Si", 0.5037, 0.4958, 0.9993], ["Si", 0.6692, 0.8326, 0.0004], ["Si", 0.5031, 0.0, 0.0018], ["Si", 0.6667, 0.33, 0.0005], ["Si", 0.8349, 0.6665, 0.9993], ["Si", 0.8369, 0.1697, 0.9997], ["C", 0.1681, 0.6658, 0.0145], ["C", 0.3337, 0.0009, 0.0132], ["C", 0.1678, 0.169, 0.014], ["C", 0.3359, 0.5001, 0.0128], ["C", 0.5025, 0.8335, 0.0145], ["C", 0.5001, 0.329, 0.0146], ["C", 0.6682, 0.666, 0.0137], ["C", 0.836, 0.0017, 0.0134], ["C", 0.6694, 0.1656, 0.0143], ["C", 0.8323, 0.4983, 0.0137], ["C", 0.0019, 0.8335, 0.0141], ["C", 0.9998, 0.3357, 0.0141], ["Si", 0.1666, 0.6661, 0.0563], ["Si", 0.3331, 0.0003, 0.0562], ["Si", 0.1671, 0.1673, 0.0561], ["Si", 0.3338, 0.5, 0.0555], ["Si", 0.5004, 0.8331, 0.0565], ["Si", 0.4998, 0.3325, 0.0564], ["Si", 0.6669, 0.6663, 0.0559], ["Si", 0.8339, 0.0005, 0.056], ["Si", 0.6675, 0.1667, 0.0565], ["Si", 0.8331, 0.4997, 0.0559], ["Si", 0.0002, 0.8332, 0.0562], ["Si", 0.9999, 0.334, 0.0561], ["C", 0.1667, 0.5, 0.0702], ["C", 0.3333, 0.8333, 0.0702], ["C", 0.1667, 1.0, 0.0702], ["C", 0.3333, 0.3333, 0.0702], ["C", 0.5, 0.6667, 0.0702], ["C", 0.5, 0.1667, 0.0702], ["C", 0.6667, 0.5, 0.0702], ["C", 0.8333, 0.8333, 0.0702], ["C", 0.6667, 1.0, 0.0702], ["C", 0.8333, 0.3333, 0.0702], ["C", 0.0, 0.6667, 0.0702], ["C", 0.0, 0.1667, 0.0702], ["Si", 0.1667, 0.5, 0.1125], ["Si", 0.3333, 0.8333, 0.1125], ["Si", 0.1667, 1.0, 0.1125], ["Si", 0.3333, 0.3333, 0.1125], ["Si", 0.5, 0.6667, 0.1125], ["Si", 0.5, 0.1667, 0.1125], ["Si", 0.6667, 0.5, 0.1125], ["Si", 0.8333, 0.8333, 0.1125], ["Si", 0.6667, 1.0, 0.1125], ["Si", 0.8333, 0.3333, 0.1125], ["Si", 0.0, 0.6667, 0.1125], ["Si", 0.0, 0.1667, 0.1125], ["C", 0.1667, 0.6667, 0.1266], ["C", 0.3333, 0.0, 0.1266], ["C", 0.1667, 0.1667, 0.1266], ["C", 0.3333, 0.5, 0.1266], ["C", 0.5, 0.8333, 0.1266], ["C", 0.5, 0.3333, 0.1266], ["C", 0.6667, 0.6667, 0.1266], ["C", 0.8333, 0.0, 0.1266], ["C", 0.6667, 0.1667, 0.1266], ["C", 0.8333, 0.5, 0.1266], ["C", 0.0, 0.8333, 0.1266], ["C", 0.0, 0.3333, 0.1266], ["Si", 0.1667, 0.6667, 0.1687], ["Si", 0.3333, 0.0, 0.1687], ["Si", 0.1667, 0.1667, 0.1687], ["Si", 0.3333, 0.5, 0.1687], ["Si", 0.5, 0.8333, 0.1687], ["Si", 0.5, 0.3333, 0.1687], ["Si", 0.6667, 0.6667, 0.1687], ["Si", 0.8333, 0.0, 0.1687], ["Si", 0.6667, 0.1667, 0.1687], ["Si", 0.8333, 0.5, 0.1687], ["Si", 0.0, 0.8333, 0.1687], ["Si", 0.0, 0.3333, 0.1687], ["C", 1.0, 0.5, 0.1827], ["C", 0.1667, 0.8333, 0.1827], ["C", 0.0, 0.0, 0.1827], ["C", 0.1667, 0.3333, 0.1827], ["C", 0.3333, 0.6667, 0.1827], ["C", 0.3333, 0.1667, 0.1827], ["C", 0.5, 0.5, 0.1827], ["C", 0.6667, 0.8333, 0.1827], ["C", 0.5, 1.0, 0.1827], ["C", 0.6667, 0.3333, 0.1827], ["C", 0.8333, 0.6667, 0.1827], ["C", 0.8333, 0.1667, 0.1827], ["Si", 1.0, 0.5, 0.225], ["Si", 0.1667, 0.8333, 0.225], ["Si", 0.0, 0.0, 0.225], ["Si", 0.1667, 0.3333, 0.225], ["Si", 0.3333, 0.6667, 0.225], ["Si", 0.3333, 0.1667, 0.225], ["Si", 0.5, 0.5, 0.225], ["Si", 0.6667, 0.8333, 0.225], ["Si", 0.5, 1.0, 0.225], ["Si", 0.6667, 0.3333, 0.225], ["Si", 0.8333, 0.6667, 0.225], ["Si", 0.8333, 0.1667, 0.225], ["C", 0.1667, 0.6667, 0.2391], ["C", 0.3333, 0.0, 0.2391], ["C", 0.1667, 0.1667, 0.2391], ["C", 0.3333, 0.5, 0.2391], ["C", 0.5, 0.8333, 0.2391], ["C", 0.5, 0.3333, 0.2391], ["C", 0.6667, 0.6667, 0.2391], ["C", 0.8333, 0.0, 0.2391], ["C", 0.6667, 0.1667, 0.2391], ["C", 0.8333, 0.5, 0.2391], ["C", 0.0, 0.8333, 0.2391], ["C", 0.0, 0.3333, 0.2391], ["H", 0.1667, 0.6667, 0.263], ["H", 0.3333, 0.0, 0.263], ["H", 0.1667, 0.1667, 0.263], ["H", 0.3333, 0.5, 0.263], ["H", 0.5, 0.8333, 0.263], ["H", 0.5, 0.3333, 0.263], ["H", 0.6667, 0.6667, 0.263], ["H", 0.8333, 0.0, 0.263], ["H", 0.6667, 0.1667, 0.263], ["H", 0.8333, 0.5, 0.263], ["H", 0.0, 0.8333, 0.263], ["H", 0.0, 0.3333, 0.263], ["O", 0.4904, 0.3676, 0.6934], ["Al", 0.5549, 0.5291, 0.7133], ["O", 0.7686, 0.3928, 0.7577], ["O", 0.1729, 0.82, 0.9632], ["O", 0.296, 0.9434, 0.7518], ["O", 0.1892, 0.2307, 0.779], ["O", 0.0384, 0.3645, 0.8031], ["O", 0.977, 0.5057, 0.6488], ["O", 0.1881, 0.2258, 0.6944], ["O", 0.5656, 0.7243, 0.9018], ["O", 0.3471, 0.5318, 0.6939], ["O", 0.7021, 0.3773, 0.8709], ["O", 0.8255, 0.1882, 0.8448], ["Al", 0.6346, 0.0819, 0.8321], ["O", 0.5255, 0.1882, 0.917], ["Al", 0.06, 0.0495, 0.776], ["O", 0.118, 0.0302, 0.7382], ["O", 0.4655, 0.9992, 0.6489], ["Al", 0.5222, 0.3417, 0.8771], ["O", 0.4758, 0.8589, 0.6956], ["O", 0.1438, 0.3301, 0.9638], ["Nb", 0.3622, 0.0056, 0.8848], ["O", 0.1177, 0.2878, 0.8543], ["O", 0.671, 0.333, 0.6489], ["Al", 0.341, 0.3688, 0.671], ["Al", 0.5169, 0.5166, 0.8188], ["Al", 0.1817, 0.527, 0.7084], ["O", 0.2832, 0.4919, 0.8931], ["O", 0.8411, 0.6818, 0.6479], ["O", 0.0068, 0.6975, 0.9082], ["O", 0.5785, 0.8188, 0.7537], ["Al", 0.0105, 0.8445, 0.8896], ["Al", 0.4617, 0.5432, 0.8934], ["O", 0.0986, 0.9192, 0.7966], ["Al", 0.1083, 0.6875, 0.8437], ["O", 0.3564, 0.497, 0.8006], ["O", 0.3205, 0.7642, 0.7817], ["Nb", 0.5938, 0.2619, 0.7726], ["O", 0.4739, 0.5234, 0.7487], ["Al", 0.0023, 0.6684, 0.6747], ["O", 0.3277, 0.1782, 0.9613], ["Al", 0.3677, 0.3603, 0.7712], ["O", 0.8348, 0.1819, 0.9623], ["Al", 0.3408, 0.8362, 0.9482], ["O", 0.6591, 0.677, 0.8029], ["O", 0.1714, 0.6806, 0.6932], ["Nb", 0.2012, 0.5377, 0.7917], ["Al", 0.5077, 0.3246, 0.943], ["O", 0.5162, 0.3782, 0.7962], ["Al", 0.4963, 0.7105, 0.6753], ["O", 0.0094, 0.6919, 0.7467], ["Al", 0.1864, 0.4782, 0.8623], ["O", 0.3433, 0.6897, 0.9637], ["O", 0.1832, 0.993, 0.9098], ["Al", 0.5051, 0.9043, 0.7754], ["O", 0.8697, 0.5063, 0.6967], ["O", 0.6408, 0.7007, 0.6946], ["O", 0.8698, 0.8694, 0.9072], ["O", 0.5047, 0.4191, 0.9103], ["Al", 0.643, 0.144, 0.9402], ["O", 0.0026, 0.5174, 0.9627], ["O", 0.9055, 0.3126, 0.9111], ["O", 0.9761, 0.0023, 0.649], ["Al", 0.9534, 0.9117, 0.722], ["Al", 0.3226, 0.8338, 0.6709], ["O", 0.5671, 0.0716, 0.7523], ["Al", 0.8098, 0.8094, 0.6705], ["O", 0.591, 0.9423, 0.8091], ["O", 0.6757, 0.8342, 0.9639], ["O", 0.8563, 0.2009, 0.6503], ["O", 0.3685, 0.8753, 0.9111], ["O", 0.9581, 0.0395, 0.8106], ["Al", 0.9894, 0.2083, 0.8245], ["O", 0.7213, 0.5989, 0.7364], ["O", 0.693, 0.0341, 0.9168], ["Nb", 0.1518, 0.795, 0.7736], ["O", 0.6295, 0.2122, 0.8086], ["Al", 0.5441, 0.037, 0.7112], ["O", 0.4785, 0.5154, 0.6475], ["O", 0.6664, 0.2056, 0.6945], ["O", 0.0982, 0.1897, 0.9151], ["O", 0.5369, 0.0758, 0.8635], ["Nb", 0.6689, 0.7183, 0.7629], ["Al", 0.9957, 0.6648, 0.9453], ["Nb", 0.7118, 0.8704, 0.9226], ["O", 0.0207, 0.5028, 0.8636], ["O", 0.174, 0.3299, 0.6474], ["Al", 0.1576, 0.0905, 0.9389], ["O", 0.6488, 0.3019, 0.9635], ["Al", 0.5134, 0.2244, 0.6746], ["O", 0.6678, 0.8293, 0.6488], ["Nb", 0.0132, 0.1816, 0.679], ["O", 0.0733, 0.6429, 0.8043], ["O", 0.015, 0.008, 0.9639], ["Nb", 0.8483, 0.3376, 0.874], ["Al", 0.299, 0.0828, 0.7302], ["O", 0.2451, 0.6164, 0.8362], ["O", 0.1767, 0.5213, 0.7495], ["O", 0.0138, 0.3515, 0.6956], ["Al", 0.1653, 0.1789, 0.8784], ["O", 0.8862, 0.0055, 0.7], ["O", 0.8548, 0.6727, 0.9636], ["Al", 0.8494, 0.5438, 0.7332], ["O", 0.344, 0.1952, 0.8714], ["O", 0.9752, 0.754, 0.85], ["Al", 0.8331, 0.3463, 0.6743], ["O", 0.9474, 0.7957, 0.6945], ["O", 0.5129, 0.491, 0.8572], ["Al", 0.005, 0.9136, 0.8306], ["O", 0.3565, 0.7023, 0.6485], ["O", 0.2438, 0.8669, 0.8573], ["O", 0.0495, 0.0068, 0.8638], ["O", 0.5145, 0.4715, 0.9644], ["O", 0.4209, 0.2398, 0.75], ["O", 0.8678, 0.8793, 0.7577], ["O", 0.3603, 0.2077, 0.6495], ["Al", 0.0039, 0.2655, 0.9378], ["O", 0.3915, 0.0643, 0.6994], ["O", 0.1608, 0.8202, 0.6499], ["O", 0.5004, 0.9972, 0.9641]]}, "structure_after_r2scan": {"lattice_angstrom": [[9.228, 5.328, 0.0], [-9.228, 5.328, 0.0], [0.0, 0.0, 44.766]], "sites_fractional": [["Si", 0.9991, 0.5007, 0.6117], ["Si", 0.1664, 0.8323, 0.613], ["Si", 0.9987, 0.0001, 0.6119], ["Si", 0.1681, 0.3333, 0.611], ["Si", 0.3366, 0.671, 0.6118], ["Si", 0.3367, 0.1706, 0.6126], ["Si", 0.4994, 0.5033, 0.6117], ["Si", 0.6681, 0.8338, 0.612], ["Si", 0.4973, 0.0021, 0.6133], ["Si", 0.6689, 0.335, 0.6118], ["Si", 0.8337, 0.6665, 0.6113], ["Si", 0.8358, 0.1698, 0.6127], ["C", 0.1676, 0.6673, 0.5984], ["C", 0.3314, 0.0009, 0.5988], ["C", 0.1676, 0.1658, 0.5982], ["C", 0.3326, 0.5022, 0.5977], ["C", 0.5029, 0.8377, 0.5985], ["C", 0.5023, 0.3366, 0.5982], ["C", 0.6673, 0.6676, 0.5978], ["C", 0.8333, 0.0021, 0.5984], ["C", 0.667, 0.1665, 0.5988], ["C", 0.8335, 0.5007, 0.5975], ["C", 0.0015, 0.8345, 0.5985], ["C", 0.0014, 0.3349, 0.5982], ["Si", 0.1668, 0.6666, 0.5561], ["Si", 0.3324, 1.0, 0.5564], ["Si", 0.1669, 0.1658, 0.556], ["Si", 0.3329, 0.5005, 0.5558], ["Si", 0.5009, 0.8346, 0.5562], ["Si", 0.5006, 0.334, 0.5561], ["Si", 0.6666, 0.6665, 0.5559], ["Si", 0.8329, 0.0004, 0.5561], ["Si", 0.6666, 0.1659, 0.5563], ["Si", 0.8329, 0.4999, 0.5557], ["Si", 0.0008, 0.8339, 0.5561], ["Si", 0.0002, 0.3337, 0.556], ["C", 0.1667, 0.5, 0.542], ["C", 0.3333, 0.8333, 0.542], ["C", 0.1667, 1.0, 0.542], ["C", 0.3333, 0.3333, 0.542], ["C", 0.5, 0.6667, 0.542], ["C", 0.5, 0.1667, 0.542], ["C", 0.6667, 0.5, 0.542], ["C", 0.8333, 0.8333, 0.542], ["C", 0.6667, 1.0, 0.542], ["C", 0.8333, 0.3333, 0.542], ["C", 0.0, 0.6667, 0.542], ["C", 0.0, 0.1667, 0.542], ["Si", 0.1667, 0.5, 0.4997], ["Si", 0.3333, 0.8333, 0.4997], ["Si", 0.1667, 1.0, 0.4997], ["Si", 0.3333, 0.3333, 0.4997], ["Si", 0.5, 0.6667, 0.4997], ["Si", 0.5, 0.1667, 0.4997], ["Si", 0.6667, 0.5, 0.4997], ["Si", 0.8333, 0.8333, 0.4997], ["Si", 0.6667, 1.0, 0.4997], ["Si", 0.8333, 0.3333, 0.4997], ["Si", 0.0, 0.6667, 0.4997], ["Si", 0.0, 0.1667, 0.4997], ["C", 0.1667, 0.6667, 0.4856], ["C", 0.3333, 0.0, 0.4856], ["C", 0.1667, 0.1667, 0.4856], ["C", 0.3333, 0.5, 0.4856], ["C", 0.5, 0.8333, 0.4856], ["C", 0.5, 0.3333, 0.4856], ["C", 0.6667, 0.6667, 0.4856], ["C", 0.8333, 0.0, 0.4856], ["C", 0.6667, 0.1667, 0.4856], ["C", 0.8333, 0.5, 0.4856], ["C", 0.0, 0.8333, 0.4856], ["C", 0.0, 0.3333, 0.4856], ["Si", 0.1667, 0.6667, 0.4434], ["Si", 0.3333, 0.0, 0.4434], ["Si", 0.1667, 0.1667, 0.4434], ["Si", 0.3333, 0.5, 0.4434], ["Si", 0.5, 0.8333, 0.4434], ["Si", 0.5, 0.3333, 0.4434], ["Si", 0.6667, 0.6667, 0.4434], ["Si", 0.8333, 0.0, 0.4434], ["Si", 0.6667, 0.1667, 0.4434], ["Si", 0.8333, 0.5, 0.4434], ["Si", 0.0, 0.8333, 0.4434], ["Si", 0.0, 0.3333, 0.4434], ["C", 1.0, 0.5, 0.4295], ["C", 0.1667, 0.8333, 0.4295], ["C", 0.0, 0.0, 0.4295], ["C", 0.1667, 0.3333, 0.4295], ["C", 0.3333, 0.6667, 0.4295], ["C", 0.3333, 0.1667, 0.4295], ["C", 0.5, 0.5, 0.4295], ["C", 0.6667, 0.8333, 0.4295], ["C", 0.5, 1.0, 0.4295], ["C", 0.6667, 0.3333, 0.4295], ["C", 0.8333, 0.6667, 0.4295], ["C", 0.8333, 0.1667, 0.4295], ["Si", 1.0, 0.5, 0.3872], ["Si", 0.1667, 0.8333, 0.3872], ["Si", 0.0, 0.0, 0.3872], ["Si", 0.1667, 0.3333, 0.3872], ["Si", 0.3333, 0.6667, 0.3872], ["Si", 0.3333, 0.1667, 0.3872], ["Si", 0.5, 0.5, 0.3872], ["Si", 0.6667, 0.8333, 0.3872], ["Si", 0.5, 1.0, 0.3872], ["Si", 0.6667, 0.3333, 0.3872], ["Si", 0.8333, 0.6667, 0.3872], ["Si", 0.8333, 0.1667, 0.3872], ["C", 0.1667, 0.6667, 0.3731], ["C", 0.3333, 0.0, 0.3731], ["C", 0.1667, 0.1667, 0.3731], ["C", 0.3333, 0.5, 0.3731], ["C", 0.5, 0.8333, 0.3731], ["C", 0.5, 0.3333, 0.3731], ["C", 0.6667, 0.6667, 0.3731], ["C", 0.8333, 0.0, 0.3731], ["C", 0.6667, 0.1667, 0.3731], ["C", 0.8333, 0.5, 0.3731], ["C", 0.0, 0.8333, 0.3731], ["C", 0.0, 0.3333, 0.3731], ["H", 0.1667, 0.6667, 0.3492], ["H", 0.3333, 0.0, 0.3492], ["H", 0.1667, 0.1667, 0.3492], ["H", 0.3333, 0.5, 0.3492], ["H", 0.5, 0.8333, 0.3492], ["H", 0.5, 0.3333, 0.3492], ["H", 0.6667, 0.6667, 0.3492], ["H", 0.8333, 0.0, 0.3492], ["H", 0.6667, 0.1667, 0.3492], ["H", 0.8333, 0.5, 0.3492], ["H", 0.0, 0.8333, 0.3492], ["H", 0.0, 0.3333, 0.3492], ["Si", 0.9993, 0.5014, 0.9987], ["Si", 0.1652, 0.8291, 0.001], ["Si", 0.0026, 0.0003, 0.0003], ["Si", 0.1636, 0.3345, 0.0001], ["Si", 0.3343, 0.6662, 0.9995], ["Si", 0.3323, 0.1684, 0.9999], ["Si", 0.5017, 0.4946, 0.9988], ["Si", 0.6669, 0.8302, 0.0001], ["Si", 0.5011, 0.9986, 0.002], ["Si", 0.6662, 0.3289, 0.0006], ["Si", 0.834, 0.6657, 0.999], ["Si", 0.834, 0.1667, 0.0002], ["C", 0.1669, 0.6646, 0.0144], ["C", 0.3323, 0.9996, 0.0132], ["C", 0.1676, 0.1683, 0.0142], ["C", 0.335, 0.4994, 0.0126], ["C", 0.5014, 0.8323, 0.0144], ["C", 0.5, 0.329, 0.0144], ["C", 0.6667, 0.6644, 0.0132], ["C", 0.8341, 0.9991, 0.0132], ["C", 0.6676, 0.1643, 0.0144], ["C", 0.8314, 0.4977, 0.0135], ["C", 0.0008, 0.8327, 0.014], ["C", 0.9977, 0.3343, 0.014], ["Si", 0.1663, 0.6657, 0.0562], ["Si", 0.3327, 1.0, 0.0562], ["Si", 0.1672, 0.1672, 0.0562], ["Si", 0.3337, 0.5001, 0.0555], ["Si", 0.5003, 0.8327, 0.0564], ["Si", 0.4998, 0.3325, 0.0563], ["Si", 0.6666, 0.6659, 0.0557], ["Si", 0.8335, 0.9999, 0.056], ["Si", 0.6672, 0.1664, 0.0566], ["Si", 0.8328, 0.4995, 0.0558], ["Si", 0.0, 0.8329, 0.0562], ["Si", 0.9994, 0.3339, 0.0561], ["C", 0.1667, 0.5, 0.0702], ["C", 0.3333, 0.8333, 0.0702], ["C", 0.1667, 1.0, 0.0702], ["C", 0.3333, 0.3333, 0.0702], ["C", 0.5, 0.6667, 0.0702], ["C", 0.5, 0.1667, 0.0702], ["C", 0.6667, 0.5, 0.0702], ["C", 0.8333, 0.8333, 0.0702], ["C", 0.6667, 1.0, 0.0702], ["C", 0.8333, 0.3333, 0.0702], ["C", 0.0, 0.6667, 0.0702], ["C", 0.0, 0.1667, 0.0702], ["Si", 0.1667, 0.5, 0.1125], ["Si", 0.3333, 0.8333, 0.1125], ["Si", 0.1667, 1.0, 0.1125], ["Si", 0.3333, 0.3333, 0.1125], ["Si", 0.5, 0.6667, 0.1125], ["Si", 0.5, 0.1667, 0.1125], ["Si", 0.6667, 0.5, 0.1125], ["Si", 0.8333, 0.8333, 0.1125], ["Si", 0.6667, 1.0, 0.1125], ["Si", 0.8333, 0.3333, 0.1125], ["Si", 0.0, 0.6667, 0.1125], ["Si", 0.0, 0.1667, 0.1125], ["C", 0.1667, 0.6667, 0.1266], ["C", 0.3333, 0.0, 0.1266], ["C", 0.1667, 0.1667, 0.1266], ["C", 0.3333, 0.5, 0.1266], ["C", 0.5, 0.8333, 0.1266], ["C", 0.5, 0.3333, 0.1266], ["C", 0.6667, 0.6667, 0.1266], ["C", 0.8333, 0.0, 0.1266], ["C", 0.6667, 0.1667, 0.1266], ["C", 0.8333, 0.5, 0.1266], ["C", 0.0, 0.8333, 0.1266], ["C", 0.0, 0.3333, 0.1266], ["Si", 0.1667, 0.6667, 0.1687], ["Si", 0.3333, 0.0, 0.1687], ["Si", 0.1667, 0.1667, 0.1687], ["Si", 0.3333, 0.5, 0.1687], ["Si", 0.5, 0.8333, 0.1687], ["Si", 0.5, 0.3333, 0.1687], ["Si", 0.6667, 0.6667, 0.1687], ["Si", 0.8333, 0.0, 0.1687], ["Si", 0.6667, 0.1667, 0.1687], ["Si", 0.8333, 0.5, 0.1687], ["Si", 0.0, 0.8333, 0.1687], ["Si", 0.0, 0.3333, 0.1687], ["C", 1.0, 0.5, 0.1827], ["C", 0.1667, 0.8333, 0.1827], ["C", 0.0, 0.0, 0.1827], ["C", 0.1667, 0.3333, 0.1827], ["C", 0.3333, 0.6667, 0.1827], ["C", 0.3333, 0.1667, 0.1827], ["C", 0.5, 0.5, 0.1827], ["C", 0.6667, 0.8333, 0.1827], ["C", 0.5, 1.0, 0.1827], ["C", 0.6667, 0.3333, 0.1827], ["C", 0.8333, 0.6667, 0.1827], ["C", 0.8333, 0.1667, 0.1827], ["Si", 1.0, 0.5, 0.225], ["Si", 0.1667, 0.8333, 0.225], ["Si", 0.0, 0.0, 0.225], ["Si", 0.1667, 0.3333, 0.225], ["Si", 0.3333, 0.6667, 0.225], ["Si", 0.3333, 0.1667, 0.225], ["Si", 0.5, 0.5, 0.225], ["Si", 0.6667, 0.8333, 0.225], ["Si", 0.5, 1.0, 0.225], ["Si", 0.6667, 0.3333, 0.225], ["Si", 0.8333, 0.6667, 0.225], ["Si", 0.8333, 0.1667, 0.225], ["C", 0.1667, 0.6667, 0.2391], ["C", 0.3333, 0.0, 0.2391], ["C", 0.1667, 0.1667, 0.2391], ["C", 0.3333, 0.5, 0.2391], ["C", 0.5, 0.8333, 0.2391], ["C", 0.5, 0.3333, 0.2391], ["C", 0.6667, 0.6667, 0.2391], ["C", 0.8333, 0.0, 0.2391], ["C", 0.6667, 0.1667, 0.2391], ["C", 0.8333, 0.5, 0.2391], ["C", 0.0, 0.8333, 0.2391], ["C", 0.0, 0.3333, 0.2391], ["H", 0.1667, 0.6667, 0.263], ["H", 0.3333, 0.0, 0.263], ["H", 0.1667, 0.1667, 0.263], ["H", 0.3333, 0.5, 0.263], ["H", 0.5, 0.8333, 0.263], ["H", 0.5, 0.3333, 0.263], ["H", 0.6667, 0.6667, 0.263], ["H", 0.8333, 0.0, 0.263], ["H", 0.6667, 0.1667, 0.263], ["H", 0.8333, 0.5, 0.263], ["H", 0.0, 0.8333, 0.263], ["H", 0.0, 0.3333, 0.263], ["O", 0.495, 0.3473, 0.6923], ["Al", 0.5772, 0.511, 0.7116], ["O", 0.7877, 0.3686, 0.752], ["O", 0.1705, 0.8188, 0.963], ["O", 0.3209, 0.9248, 0.7645], ["O", 0.1982, 0.2228, 0.7737], ["O", 0.0283, 0.3347, 0.8003], ["O", 0.9809, 0.4986, 0.6481], ["O", 0.187, 0.2121, 0.6947], ["O", 0.5551, 0.6964, 0.8977], ["O", 0.3446, 0.514, 0.692], ["O", 0.738, 0.3613, 0.8733], ["O", 0.7978, 0.152, 0.8459], ["Al", 0.6083, 0.0784, 0.8318], ["O", 0.5283, 0.1811, 0.9165], ["Al", 0.0695, 0.037, 0.7757], ["O", 0.1302, 0.9913, 0.7403], ["O", 0.4728, 0.0052, 0.6497], ["Al", 0.5424, 0.2974, 0.8799], ["O", 0.4864, 0.8379, 0.6942], ["O", 0.1419, 0.3288, 0.9644], ["Nb", 0.3394, 0.9977, 0.8861], ["O", 0.0673, 0.2762, 0.8567], ["O", 0.6738, 0.3237, 0.6485], ["Al", 0.3433, 0.3541, 0.6712], ["Al", 0.5433, 0.4794, 0.8159], ["Al", 0.1825, 0.5074, 0.7063], ["O", 0.2974, 0.4318, 0.8831], ["O", 0.8443, 0.6749, 0.6478], ["O", 0.0001, 0.6983, 0.9067], ["O", 0.5613, 0.7884, 0.7614], ["Al", 0.0003, 0.8549, 0.8913], ["Al", 0.488, 0.5161, 0.8866], ["O", 0.1039, 0.9163, 0.7994], ["Al", 0.0634, 0.683, 0.8523], ["O", 0.3803, 0.4512, 0.7981], ["O", 0.2803, 0.6934, 0.7796], ["Nb", 0.6182, 0.2351, 0.7678], ["O", 0.4881, 0.5031, 0.7461], ["Al", 0.0072, 0.6576, 0.6735], ["O", 0.3313, 0.1772, 0.9613], ["Al", 0.3888, 0.3325, 0.7673], ["O", 0.8276, 0.1713, 0.9625], ["Al", 0.339, 0.8365, 0.9485], ["O", 0.6741, 0.6501, 0.801], ["O", 0.1741, 0.6669, 0.6937], ["Nb", 0.2152, 0.4736, 0.7872], ["Al", 0.5138, 0.3269, 0.9432], ["O", 0.5416, 0.3495, 0.7913], ["Al", 0.4964, 0.6856, 0.6735], ["O", 0.0178, 0.6655, 0.7505], ["Al", 0.1954, 0.4701, 0.8581], ["O", 0.3415, 0.6894, 0.9635], ["O", 0.1754, 0.9774, 0.9127], ["Al", 0.4608, 0.8718, 0.7752], ["O", 0.8735, 0.4955, 0.6953], ["O", 0.6456, 0.6832, 0.6943], ["O", 0.8599, 0.8766, 0.9082], ["O", 0.5448, 0.4198, 0.909], ["Al", 0.6415, 0.1369, 0.9406], ["O", 0.9997, 0.5181, 0.9624], ["O", 0.9146, 0.2947, 0.9118], ["O", 0.9788, 0.9954, 0.6487], ["Al", 0.9639, 0.898, 0.7221], ["Al", 0.3271, 0.8264, 0.6727], ["O", 0.5788, 0.0456, 0.7492], ["Al", 0.8149, 0.8012, 0.6708], ["O", 0.5179, 0.9251, 0.8115], ["O", 0.6664, 0.8259, 0.9631], ["O", 0.8563, 0.1904, 0.6498], ["O", 0.3679, 0.8753, 0.9112], ["O", 0.9603, 0.0348, 0.8097], ["Al", 0.9585, 0.1856, 0.8241], ["O", 0.7364, 0.5856, 0.7361], ["O", 0.6752, 0.0153, 0.9165], ["Nb", 0.1398, 0.7589, 0.7812], ["O", 0.6753, 0.2131, 0.8044], ["Al", 0.5568, 0.0146, 0.7088], ["O", 0.4811, 0.5091, 0.6478], ["O", 0.664, 0.1888, 0.6934], ["O", 0.1023, 0.1861, 0.9167], ["O", 0.5103, 0.1106, 0.86], ["Nb", 0.6695, 0.7005, 0.7622], ["Al", 0.9926, 0.6635, 0.9445], ["Nb", 0.6866, 0.8484, 0.9214], ["O", 0.0521, 0.5143, 0.8664], ["O", 0.1745, 0.317, 0.6475], ["Al", 0.1618, 0.0894, 0.94], ["O", 0.6485, 0.2985, 0.9635], ["Al", 0.5131, 0.199, 0.6721], ["O", 0.6709, 0.8185, 0.6489], ["Nb", 0.0153, 0.1677, 0.6783], ["O", 0.0504, 0.6457, 0.8141], ["O", 0.0161, 0.0118, 0.9642], ["Nb", 0.8832, 0.3235, 0.8734], ["Al", 0.3097, 0.0323, 0.7349], ["O", 0.262, 0.566, 0.8268], ["O", 0.1845, 0.4746, 0.7458], ["O", 0.0094, 0.3363, 0.6942], ["Al", 0.178, 0.2107, 0.8798], ["O", 0.8919, 0.9885, 0.7002], ["O", 0.8541, 0.6732, 0.9632], ["Al", 0.864, 0.5322, 0.7321], ["O", 0.3407, 0.1934, 0.8786], ["O", 0.9499, 0.7643, 0.8538], ["Al", 0.8354, 0.3347, 0.6731], ["O", 0.9547, 0.7816, 0.6946], ["O", 0.5446, 0.4543, 0.8541], ["Al", 0.0125, 0.9258, 0.8321], ["O", 0.358, 0.6963, 0.6483], ["O", 0.2255, 0.8517, 0.8598], ["O", 0.0673, 0.0266, 0.8651], ["O", 0.5098, 0.4692, 0.9637], ["O", 0.4332, 0.2071, 0.7475], ["O", 0.8688, 0.8676, 0.7568], ["O", 0.3587, 0.1949, 0.6494], ["Al", 0.9989, 0.2427, 0.9399], ["O", 0.3811, 0.0099, 0.701], ["O", 0.1654, 0.8122, 0.6502], ["O", 0.4972, 0.9959, 0.9644]]}, "definitions": "The barrier for holes is the channel's valence edge less the insulator's, and that for electrons is the insulator's conduction edge less the channel's. By our own rule, the glass's valence edge passes over one filled level for every 20 anions, which in oxides usually puts it 0.2 to 0.7 eV under the highest, and with nitrogen can put it further. Its conduction edge passes over up to as many empty levels that are spread over fewer than ten atoms.", "run_times": ["r²SCAN and HSE06 on the channel's crystal (8 atoms): 8 s on 16 vCPUs (Intel Xeon).", "melt, quench and vibrations of the glass with PET-MAD, 6 runs (119 atoms): 934 to 1,156 s each on 4 vCPUs (Intel Xeon).", "r²SCAN relaxation of the glass in the DFT code, 6 runs (119 atoms): 106 to 622 s each on 16 vCPUs (AMD EPYC, Intel Xeon).", "levels of the glass in the DFT code, once with HSE06 and twice with dielectric-dependent PBE0, 6 runs (119 atoms): 239 to 442 s each on 16 vCPUs (AMD EPYC, Intel Xeon).", "melt and quench of the insulator on the channel with PET-MAD, 10 runs (288 atoms): 848 to 2,480 s each on 16 vCPUs (AMD EPYC, Intel Xeon).", "r²SCAN relaxation of the stack in the DFT code, 10 runs (384 atoms): 169 to 578 s each on 16 vCPUs (Intel Xeon)."]}